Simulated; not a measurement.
{"formula": "Pd3V2S8", "space_group": "P-3m1", "property": "large polarons", "method": {"name": "r²SCAN+rVV10, by Fröhlich's model and Feynman's solution of it, from the band masses, the Born charges and the vibrations at Γ, with the response to a field in r²SCAN", "program": "dft", "known_error": "In our tests on six simple semiconductors and halides, the electrons' coupling lay within 20% of the value that follows from measurements in five (listed by Devreese, arXiv:cond-mat/0004497) and was half of it in CuCl (whose measured phonon we took from memory), and holes, edges of d or f bands and compounds of Pb, Bi or Po weren't tested."}, "notes": ["Masses are in electron masses, at the polar phonons' energy from each band edge, and α is the Fröhlich coupling. The model leaves out short-range forces, which can trap a carrier whatever its α."], "caution": "Some of these results are doubtful; see the notes after them.", "structure": {"cell": {"a": 7.235, "c": 6.352}, "sites": [["Pd", "3e", 0.5, 0, 0], ["V", "2d", "1/3", "2/3", 0.3119], ["S", "2d", "1/3", "2/3", 0.6331], ["S", "6i", 0.1716, 0.8284, 0.1852]], "relaxed_in": "r²SCAN+rVV10", "starting_structure": "a calculated one from the Open Quantum Materials Database"}, "values": {"electron_frohlich_coupling": 0.111, "electron_polaron_binding_meV": 3.7, "electron_polaron_mass_m_e": 0.93, "hole_frohlich_coupling": 0.13, "hole_polaron_binding_meV": 4.3, "hole_polaron_mass_m_e": 1.2, "mean_longitudinal_polar_phonon_meV": 35}, "ground_state": {"method": "r²SCAN+rVV10", "program": "dft", "energy_above_hull_meV_per_atom": 53, "magnetic_order": "none"}, "notes_on_the_results": {"notes": ["ε∞ is 8.85 and ε₀ is 9.30, and 1/ε∞ − 1/ε₀, as a mean over directions, is 0.00544. The longitudinal polar modes that screen most lie between 23 and 73 meV. One mean stands for them only roughly.", "Electrons, at K: the conductivity mass is 0.91, and α uses ⟨√m⟩² = 0.95. Summed over the polar modes, α is 0.11, and with a mean phonon of 34 meV the length √(ħ/2mω) is 11.0 Å. The polaron is bound by 3.7 meV, and its mass is 0.93.", "Holes, at L: the conductivity mass is 1.1, and α uses ⟨√m⟩² = 1.3. Summed over the polar modes, α is 0.13, and with a mean phonon of 33 meV the length √(ħ/2mω) is 9.4 Å. The polaron is bound by 4.3 meV, and its mass is 1.2. With the band's anisotropy, the coupling is taken to add to the polaron's mass as α = 0.15 would in a round band. By direction and band, the masses run from about 0.62 to 3.5 or more, so one mass stands for them only roughly.", "With so narrow a calculated gap, ε∞ and a light band's mass can be far off, and the polarons' values with them.", "The remaining notes are on the crystal's structure and ground state.", "At its size, the gap in r²SCAN+rVV10 is typically 20 to 40% too narrow, by our tests, and can be under half the real one."]}, "run_times": {"this_property": ["r²SCAN+rVV10 finite-difference Γ-point phonons with their ground state (13 atoms, 5×5×5 k-mesh): 79 s on 16 vCPUs (AMD EPYC).", "r²SCAN DFPT permittivity and Born charges with their ground state (13 atoms, 5×5×5 k-mesh, further k-points of its own for the field's response): 22 s on 16 vCPUs (AMD EPYC).", "r²SCAN+rVV10 single point with band energies, 2 runs (13 atoms, 48 k-points): 10 s (bands at 71 k-points) and 11 s (bands at 98 k-points) on 16 vCPUs (AMD EPYC).", "r²SCAN+rVV10 single point with band energies (13 atoms, 48 k-points, bands at 1 k-point): 6 s on 4 vCPUs (AMD EPYC).", "Together these used 33 vCPU-minutes."]}}